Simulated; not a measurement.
{"formula": "ScSe", "space_group": "P6_3/mmc", "property": "optical response and colour of a metal", "method": {"name": "r²SCAN", "program": "dft", "known_error": "In our tests on 21 metals, its reflectance near 633 nm missed the measured one by 4 percentage points in the median, but by 19 to 28 in copper, TiN and AuAl₂, and in an earlier test by 38 in VN."}, "notes": ["The spectrum is that of independent particles, without local fields or spin–orbit coupling. The free electrons' damping isn't calculated, but taken as 0.1 eV. The transitions between bands are smeared by 0.1 eV, and their lifetimes, which would smooth peaks and dips, are left out.", "A reflectance is a flat surface's at normal incidence, and the colour is that of its mirror reflection in daylight. They and ε are means over polarisations. The film is free-standing and has that mean ε, and the sunlight is AM1.5G. The sphere is far smaller than the wavelength, and a value for a range is a mean over photon energy. The dip is the lowest clear local minimum from 390 to 750 nm, and its place is only rough.", "The lowest plasmon is taken as the first energy at which ε₁ rises through zero with an ε₂ under 2, or under 5 if that zero is sharp. The strongest peak of energy loss can lie far higher."], "structure": {"cell": {"a": 3.82, "c": 12.897}, "sites": [["Sc", "4f", "1/3", "2/3", 0.6174], ["Se", "2a", 0, 0, 0], ["Se", "2c", "1/3", "2/3", 0.25]], "relaxed_in": "r²SCAN", "starting_structure": "a calculated one from the Open Quantum Materials Database"}, "values": {"unscreened_plasma_energy_of_free_electrons_eV": 2.53, "least_unscreened_plasma_energy_over_polarisations_eV": 1.78, "polarisation_of_plasmon_and_onset": "across c", "lowest_plasmon_eV": 2.56, "interband_onset_eV": null, "width_of_clear_window_above_plasmon_eV": 0.0, "reflectance_percent": {"450 nm": 11, "550 nm": 57, "633 nm": 63, "650 nm": 64}, "permittivity_at_633_nm": {"ε1": -6.5, "ε2": 6.0}, "dip_in_reflectance": {"wavelength_nm": 450, "reflectance_percent": 11}, "interband_ε2": {"0.5 eV": 68, "0.75 eV": 55, "1 eV": 31, "1.25 eV": 22, "1.5 eV": 14, "2 eV": 5.5, "3 eV": 2.1, "5 eV": 7.3}, "plasmonic_quality_−ε1/ε2_at_633_nm": 1.1, "colour_CIELAB": {"L*": 79, "a*": -7, "b*": 56, "C*": 56}, "sunlight_absorbed_by_an_opaque_piece_percent": 42, "daylight_through_a_10_nm_film_percent": 66, "width_of_hyperbolic_range_eV": 0.0, "absorption_of_a_small_sphere_in_water_um2_per_um3": {"400 to 700 nm": 37, "700 to 1350 nm": 7.2}, "mean_interband_ε2_from_800_to_2500_nm": 37}, "ground_state": {"method": "r²SCAN", "program": "dft", "energy_above_hull_meV_per_atom": 0, "magnetic_order": "none"}, "notes_on_the_results": {"notes": ["The free electrons' plasma energy is 2.53 eV (2.8 across c and 1.8 along c). The plasmon is given for light polarised across c, where the crystal conducts best. With the transitions between bands, the lowest plasmon lies at 2.56 eV, where that polarisation's ε₁ rises through zero and ε₂, with the free electrons' part, is 1.5. By axis, the lowest plasmons are: 2.56 eV across c and 2.71 eV (a zero at 0.17 eV is too damped) along c.", "For light polarised across c, the ε₂ of the transitions between bands is already over 1 at 0.3 eV, the lowest energy that is looked at, so no onset is given. It is over 1 at the plasmon, so no clear window, in which it would stay under 1, opens there.", "At 633 nm, depending on the polarisation, it reflects 61% across c and 69% along c, a contrast of 8 points.", "Between 0.5 and 5 eV, a small sphere of it in water absorbs with its most prominent peak at 2.32 eV, where its cross-section for each volume is 79 μm² per μm³ and ε is −2.5 + 2.5i for the polarisation that absorbs most. The sphere's plasmon needs ε₁ near −3.5 and a small ε₂.", "From 0.3 eV, the lowest energy that is looked at, to 1.08 eV, ε₁ is negative for one polarisation and positive for another, and that is the widest of several such stretches. But to count as hyperbolic it has to be larger in size than ε₂ in both, and no such range is 0.05 eV wide. Within that stretch it comes nearest at 0.37 eV, where ε is −36 + 96i across c and 24 + 67i along c."]}, "run_times": {"this_property": ["r²SCAN single point with independent-particle optics (8 atoms, 484 k-points, 68 empty bands): 24 min on 4 vCPUs (AMD EPYC)."]}}